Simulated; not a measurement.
{"formula": "Y2Ni2Cu", "space_group": "C2/c", "property": "electric field gradients and quadrupole couplings", "method": {"name": "r²SCAN", "program": "our DFT code", "known_error": "In our tests on 74 crystals, 83 quadrupole couplings of various elements lay typically 10% from the measured ones, and within 25% four times in five, though small ones can be far off."}, "notes": ["The gradients are for atoms at rest. Vzz is the tensor's principal value of largest size. A coupling is the size of eQVzz/h, for the isotope's tabulated quadrupole moment Q (Stone, IAEA, INDC(NDS)-0833, 2021).", "The gradient at Ni is less sure than the known error says. In our repeats of gradients over 0.3 × 10²¹ V/m² that passed our other checks, our DFT code's and VASP's sizes differed by over a quarter at 17 of 48 sites of Ni and 12 of 44 of Ir, against 4% of all others."], "caution": "Some of these results are doubtful; see the notes after them.", "structure": {"cell": {"a": 9.168, "b": 5.268, "c": 7.613, "beta": 104.63}, "sites": [["Y", "8f", 0.1483, 0.1427, 0.1485], ["Ni", "8f", 0.1353, 0.3631, 0.5031], ["Cu", "4e", 0, 0.6482, 0.25]], "relaxed_in": "r²SCAN", "starting_structure": "a calculated one from the Alexandria database"}, "values": {"sites": {"Y": {"Vzz_1e21_V_per_m2": 5.75, "asymmetry": 0.36}, "Ni": {"Vzz_1e21_V_per_m2": 4.86, "asymmetry": 0.43, "isotope": "61Ni", "quadrupole_coupling_size_MHz": 19.0, "highest_NQR_line_MHz": 9.81}, "Cu": {"Vzz_1e21_V_per_m2": -3.61, "asymmetry": 0.32, "Vzz_axis": "at 15° to its shortest bond (to Ni)", "isotope": "63Cu", "quadrupole_coupling_size_MHz": 19.2, "highest_NQR_line_MHz": 9.77}}}, "ground_state": {"method": "r²SCAN", "program": "our DFT code", "energy_above_hull_meV_per_atom": 17, "magnetic_order": "none"}, "notes_on_the_results": {"notes": ["By Löwdin's projections, Cu's d orbitals hold 9.72 electrons, and dxy + dx²−y² − (dxz + dyz)/2 − dz² is +0.01, with z along the axis of Vzz. These counts move charge from anions to cations, so they compare only between sites with like neighbours, and to about 0.03 electron. A positive imbalance makes Vzz more positive, but uneven p orbitals, which aren't counted, often outweigh it.", "At Y and Ni, a coarser mesh of k-points may change the gradient by up to a quarter, or by 0.04 × 10²¹ V/m² where it is small.", "The remaining notes are on the crystal's structure and ground state.", "The crystal lies 17 meV per atom above another structure of this formula, one from Alexandria in space group Immm."]}, "run_times": {"this_property": ["Our DFT code, r²SCAN single point with electric field gradients, 2 runs (10 atoms): 43 s (2,304 k-points) and 61 s (1,152 k-points) on 16 vCPUs.", "Our DFT code, r²SCAN single point (10 atoms, 576 k-points): 22 s on 16 vCPUs (AMD EPYC).", "Together these used 34 vCPU-minutes."]}}